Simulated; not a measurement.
{"formula": "Sr3Zn2P4", "space_group": "C2/m", "property": "Seebeck coefficient against doping and temperature", "of": {"carriers": "electrons"}, "method": {"name": "Boltzmann equation at a constant relaxation time, on r²SCAN's bands with spin–orbit coupling", "program": "The DFT code and BoltzTraP2 26.3.1", "known_error": "In our tests on six undoped semimetals at 300 K, it had the wrong sign in four, and missed the measured coefficients by 9 to 177 μV/K. In later tests with the DFT code on ScAs and WSi₂, whose bands overlap by over 1 eV, it had the right signs, and missed their small coefficients by up to 7 μV/K. In our tests on 18 doped crystals with gaps under 1 eV in r²SCAN, it missed 76 measured coefficients by 24 μV/K in the median, and nine in ten by under 100."}, "notes": ["BoltzTraP2 interpolated the bands from 422 k-points that symmetry leaves distinct, and misses further points near the edges by about 1 meV.", "Each mass is that of one parabolic band with as many electrons and the same conductivity or Seebeck coefficient. Those are of the electrons alone, and count the undoped crystal's own among them.", "While one sign of carrier conducts, the coefficient depends on how the relaxation time changes with energy, and not on its length. The second set of values has scattering in proportion to the density of states, which in doped crystals missed measurements by more, nearly always falling short, and sometimes had the wrong sign. Among undoped semimetals it had the measured sign in CoSi, NbP, NbAs, TaAs and ScAs, but on r²SCAN's bands not in Fe₂VAl.", "Doping only moves the Fermi level in the static crystal's bands, which is crude at 10²¹ per cm³. Phonon drag and polarons are left out, and whether the crystal can be so doped or so heated isn't calculated."], "caution": "Some of these results are doubtful; see the notes after them.", "values": {"net_doping_per_cm3": [1e+18, 1e+19, 1e+20, 1e+21], "seebeck_coefficient_microvolt_per_K": {"300 K": [-6, -12, -54, -15], "600 K": [-4, -9, -47, -31], "900 K": [-6, -10, -39, -48]}, "seebeck_coefficient_with_scattering_by_density_of_states_microvolt_per_K": {"300 K": [17, 10, -50, -7], "600 K": [3, -1, -39, -14], "900 K": [-6, -9, -33, -23]}, "seebeck_coefficient_by_axis_microvolt_per_K": {"best conducting": {"300 K": [35, -57, -79, -14], "600 K": [48, -66, -90, -29], "900 K": [51, -69, -88, -43]}, "second": {"300 K": [-52, 29, -25, -16], "600 K": [-62, 45, 3, -35], "900 K": [-67, 48, 19, -56]}, "third": {"300 K": [45, 47, 70, -24], "600 K": [64, 66, 82, -100], "900 K": [72, 73, 79, -156]}}, "conductivity_over_relaxation_time_1e18_per_ohm_m_s": {"300 K": [6.6, 6.6, 8.1, 42], "600 K": [9.9, 9.9, 11, 42], "900 K": [13, 13, 14, 41]}, "conductivity_over_relaxation_time_by_axis_1e18_per_ohm_m_s": {"best conducting": {"300 K": [9.7, 9.6, 14, 85], "600 K": [15, 15, 18, 83], "900 K": [20, 20, 23, 81]}, "second": {"300 K": [9.3, 9.6, 9.8, 41], "600 K": [14, 15, 14, 41], "900 K": [20, 19, 18, 41]}, "third": {"300 K": [0.69, 0.67, 0.5, 0.44], "600 K": [0.71, 0.69, 0.55, 0.54], "900 K": [0.72, 0.71, 0.61, 0.74]}}, "undoped_seebeck_coefficient_microvolt_per_K": {"300 K": -5, "600 K": -4, "900 K": -6}, "undoped_seebeck_coefficient_with_scattering_by_density_of_states_microvolt_per_K": {"300 K": 17, "600 K": 3, "900 K": -6}, "undoped_seebeck_coefficient_by_axis_microvolt_per_K": {"best conducting": {"300 K": 35, "600 K": 49, "900 K": 51}, "second": {"300 K": -52, "600 K": -62, "900 K": -66}, "third": {"300 K": 45, "600 K": 64, "900 K": 72}}, "undoped_conductivity_over_relaxation_time_1e18_per_ohm_m_s": {"300 K": 6.6, "600 K": 9.9, "900 K": 13}, "undoped_conductivity_over_relaxation_time_by_axis_1e18_per_ohm_m_s": {"best conducting": {"300 K": 9.8, "600 K": 15, "900 K": 20}, "second": {"300 K": 9.3, "600 K": 14, "900 K": 19}, "third": {"300 K": 0.69, "600 K": 0.71, "900 K": 0.72}}, "undoped_carriers_of_each_sign_per_cm3": {"300 K": 5.1e+19, "600 K": 8.7e+19, "900 K": 1.3e+20}, "fermi_level_above_the_conduction_band_bottom_eV": {"300 K": [0.04, 0.04, 0.08, 0.44], "600 K": [0.03, 0.04, 0.07, 0.43], "900 K": [0.03, 0.03, 0.07, 0.43]}, "conductivity_mass_in_electron_masses": {"300 K": [0.47, 0.47, 0.49, 0.67], "600 K": [0.51, 0.51, 0.53, 0.68], "900 K": [0.55, 0.55, 0.56, 0.69]}, "seebeck_mass_in_electron_masses": {"300 K": [0.97, 0.97, 0.92, 0.49], "600 K": [0.83, 0.83, 0.8, 0.52], "900 K": [0.74, 0.74, 0.72, 0.55]}, "highest_power_factor_over_relaxation_time_1e10_W_per_m_K2_s": {"300 K": 3.8, "600 K": 8.1, "900 K": 12}, "doping_at_that_power_factor_per_cm3": {"300 K": 2e+20, "600 K": 4e+20, "900 K": 5e+20}, "seebeck_coefficient_at_that_power_factor_microvolt_per_K": {"300 K": -57, "600 K": -66, "900 K": -69}, "overlap_of_these_bands_eV": 0.08}, "structure": {"cell": {"a": 15.799, "b": 4.2, "c": 6.749, "beta": 112.94}, "sites": [["Sr", "2a", 0, 0, 0], ["Sr", "4i", 0.143, 0, 0.5756], ["Zn", "4i", 0.3287, 0, 0.0339], ["P", "4i", 0.2061, 0, 0.1783], ["P", "4i", 0.4897, 0, 0.3253]], "relaxed_in": "r²SCAN", "starting_structure": "a calculated one, made by putting other elements into a structure from the Materials Project or the Crystallography Open Database and relaxing it with the learned potential PET-OMat"}, "ground_state": {"method": "r²SCAN", "program": "dft", "energy_above_hull_meV_per_atom": 2, "magnetic_order": "none"}, "notes_on_the_results": {"notes": ["The undoped crystal's own electrons and holes change the coefficient by 10 μV/K or more up to 10²⁰ per cm³ at 300 K, up to 10²⁰ at 600 K and up to 10²⁰ at 900 K, and the second set's often at heavier doping and lower temperature too. Those values hang on the overlap, and on giving electrons and holes the same relaxation time. r²SCAN can close a real gap. HSE06 gives these bands a gap of 0.26 eV.", "The bands have an overlap of 0.08 eV, against an overlap of 0.09 eV without spin–orbit coupling. A narrow gap or an overlap can change much with the method, and these results with it.", "Within 0.3 eV of their bottom, the conduction bands have minima at the zone-boundary point k = (0, 0, 0.5) (one valley). Here k is in the reciprocal axes of the conventional cell. Valleys with a barrier of under 15 meV between them count as one.", "If the real crystal has a gap, even HSE06 may leave it too narrow or closed, since the structure was relaxed without one, which can move the bonds that set it.", "The undoped values hang on the overlap, and the coefficient above all on the assumption that electrons and holes have the same relaxation time. At 300 and 600 K the two sets disagree even in its sign, so the bands alone don't settle it.", "The values without an axis are for grains of all orientations side by side. In so low a symmetry the axes are the conductivity's principal ones, which are found anew at each doping and temperature. It can conduct under 5% as well along the third as it does at best, so the coefficient there is of little use, and a few carriers of the other sign can set it.", "The highest power factor is sought among the dopings of 10¹⁷ to 10²¹ per cm³ that give the coefficient the carriers' own sign, and leave the Fermi level within 0.5 eV of the overlap. At 300, 600 and 900 K its coefficient is under 100 μV/K in size, so the carriers' own conduction of heat would leave a poor thermoelectric.", "The remaining notes are on the crystal's structure and ground state.", "The ground state's bands, in r²SCAN, touch or overlap only slightly, and that functional can close a real gap."]}, "run_times": {"this_property": ["r²SCAN+SOC single point with band energies, 4 runs (9 atoms, 240 k-points): from 21 s (bands at 58 k-points) to 32 s (bands at 231 k-points) on 16 vCPUs (AMD EPYC), summing to 1.8 min.", "BoltzTraP2, band interpolation and Boltzmann transport (9 atoms, 6 bands, 422 irreducible k-points): 23 s on 4 vCPUs (AMD EPYC).", "BoltzTraP2, band interpolation and search for valleys (9 atoms, 6 bands, 422 irreducible k-points): 17 s on 4 vCPUs (AMD EPYC).", "Together these used 31 vCPU-minutes."]}}